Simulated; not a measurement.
{"formula": "Y2GaP", "space_group": "Cmcm", "property": "Bader charges", "method": {"name": "r²SCAN, with Bader's analysis of the density", "program": "our DFT code", "known_error": "In our tests on over 100 crystals, our DFT code's and VASP's mean charges of an element differed by 0.01 e in the median, and by about 0.3 e at most, in perchlorates, where our DFT code's match a calculation with all the electrons."}, "notes": ["Sites are numbered by element in the order of the structure's list, and are given only where an element's atoms differ by 0.05 e or more.", "A Bader charge is not an oxidation state: in a salt it's usually smaller, and in an alloy it also counts how the atoms share the space.", "Our own script averages the atoms' charges, and gives any maximum of the density on a bond between two like atoms of a non-metal or metalloid to those atoms.", "Electrons between the atoms, as in an electride, count as an atom's unless the density has a maximum there."], "values": {"mean_charges_e": {"Y": 1.72, "Ga": -1.45, "P": -2.0}, "charges_of_unlike_sites_e": {"Y1": 1.63, "Y2": 1.81}, "mean_basin_volumes_Å3": {"Y": 16.5, "Ga": 28.7, "P": 32.6}}, "structure": {"cell": {"a": 4.127, "b": 22.621, "c": 4.041}, "sites": [["Y", "4c", 0, 0.0677, 0.25], ["Y", "4c", 0, 0.3117, 0.25], ["Ga", "4c", 0, 0.4647, 0.25], ["P", "4c", 0, 0.1885, 0.25]], "relaxed_in": "r²SCAN", "starting_structure": "a calculated one from the Alexandria database"}, "ground_state": {"method": "r²SCAN", "program": "our DFT code", "energy_above_hull_meV_per_atom": 12, "magnetic_order": "none"}, "run_times": {"this_property": ["Our DFT code, r²SCAN single point with Bader charges (8 atoms, 528 k-points): 24 s on 4 vCPUs (AMD EPYC)."]}}